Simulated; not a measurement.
{"series": "Protons in whole cells of amorphous In–Ga–Sn oxides with Ga:Sn = 1:1", "what_changes": "In's share of the cations, with the O that keeps every cation fully oxidised, and the cells' size and rate of cooling where the members' names differ in them. Size alone can do as much as a cation, since In-rich cells of 60 metal atoms quenched 2 to 3% denser than those of 72. Films of In, Ga and Zn alone, but for In₂O₃ in its smaller cells, were quenched by another version of the learned potential", "about": "These values are gathered from the members' own records, and the series may have further members that aren't given here. A pair of members is compared in the methods that have both. The methods disagree on it if two put it in opposite orders, each by more than any stated margin, and it's otherwise too close to tell if one is within that margin. Signs are counted likewise. A percentage is null where the mean size is within the margin. Agreement between methods doesn't show that they're right.", "quantities": [{"quantity": "the mean over cells of the level (+1/−1) between a cell's lowest forms, with H⁻ alone at −1, from the conduction edge, in eV", "methods_and_checks": ["Plane-wave PAW DFT, in periodic amorphous cells of 52 to 72 metal atoms that a learned potential quenched and r²SCAN relaxed. r²SCAN found the structures, and the hybrids are single points there. DD-PBE0 has 1/ε∞ of exact exchange, and HISS is a double range-separated hybrid. \"HSE06, relaxed\" is no single point, but has each structure converged again in HSE06. The hybrids ran only at each cell's weightiest sites and saddles, of which there are mostly 10 to 25. The film wasn't annealed about the proton. At −1, H may be H⁻ on metal, or a hydroxyl beside two electrons that metals trap, which in In–Ga–Zn oxides is usually the lower. The methods share their cells, so they can agree on a difference that is only the cells' scatter, and the margin is only about one standard error of a difference. A formation energy has the Fermi level at the same method's conduction edge, with the atoms at rest, counts O from ½O₂ and H from ½H₂, and has Kumagai and Oba's correction for a charge's images, as the mean over the cell's converged structures at that charge. The level is the Fermi level at which the lowest forms that were found at the two charges tie, wherever they lie in the cell. It's counted from that edge, so one in the gap is negative. Nothing that this method gives for defects in this film has been checked against measurements. Against six measured amorphous oxides with Sn or Mg, HSE06's gaps were on average 31% too narrow, and HISS's and DD-PBE0's 12 and 15% off (root mean squares). What follows is of the same method in oxides of In, Ga and Zn alone. We found no measured thermodynamic level or formation energy of this defect in an amorphous film, so those and their trends with composition are unchecked. r²SCAN and HSE06 make H a shallow donor in crystalline ZnO, In₂O₃ and β-Ga₂O₃, as H or muonium is observed to be, while DD-PBE0 and HISS put its (+1/−1) level 0.3 eV under β-Ga₂O₃'s conduction edge. In dense amorphous InGaZnO₄ each method makes the lowest H⁺ stabler than the lowest H⁻ up to the conduction edge, in all eight cells, and in HSE06 no neutral atom was stable at any of 58 sites, as measured carriers and muons imply. A hydroxyl beside two trapped electrons, which was searched after that check, is stabler than the cell's lowest H⁺ at the edge in one of them in DD-PBE0 and HISS, and in none in r²SCAN or HSE06. With no bar set, H⁻'s filled level there (at the 50 or so sites where it stood out from the valence band) was on average 27% shallower in HSE06 than a measured state that grows with H but may be OH's, and 3 to 6% deeper in HISS and DD-PBE0. Five of hydrogen's harmonic wavenumbers in crystalline ZnO and In₂O₃ were 5.3% from measured ones in r²SCAN (root mean square, with the stretches' anharmonicity taken out), which just misses our bar of 5%. HSE06's gap of amorphous InGaZnO₄ is 21% under measured ones, and DD-PBE0's and HISS's are 8 to 9% over."], "members": [{"member": "In:Ga:Sn = 4:1:1, in cells of 155 atoms, cooled at 30 K/ps", "note": "6 cells have it, and the standard error is about 0.05.", "r²SCAN": 1.45, "HSE06": 1.33, "DD-PBE0": 1.01, "HISS": 0.97, "HSE06, relaxed": 1.29}, {"member": "In₂O₃, in cells of 150 atoms, cooled at 30 K/ps", "note": "6 cells have it, and the standard error is about 0.03.", "r²SCAN": 1.61, "HSE06": 1.52, "DD-PBE0": 1.26, "HISS": 1.13, "HSE06, relaxed": 1.48}], "agreement": {"margin": 0.07, "all methods": {"on_each_member's_sign": {"agree": 2, "disagree": 0}, "on_each_pair's_order": {"agree": 1, "disagree": 0}}, "HSE06 against r²SCAN": {"on_each_member's_sign": {"agree": 2, "disagree": 0}, "on_each_pair's_order": {"agree": 1, "disagree": 0}, "mean_difference": -0.105, "mean_absolute_difference_as_percent_of_the_mean_size": 6.9, "mean_absolute_difference_in_changes_between_members_as_percent_of_their_mean_size": 18.7}, "DD-PBE0 against r²SCAN": {"on_each_member's_sign": {"agree": 2, "disagree": 0}, "on_each_pair's_order": {"agree": 1, "disagree": 0}, "mean_difference": -0.395, "mean_absolute_difference_as_percent_of_the_mean_size": 25.8, "mean_absolute_difference_in_changes_between_members_as_percent_of_their_mean_size": 56.2}, "HISS against r²SCAN": {"on_each_member's_sign": {"agree": 2, "disagree": 0}, "on_each_pair's_order": {"agree": 1, "disagree": 0}, "mean_difference": -0.48, "mean_absolute_difference_as_percent_of_the_mean_size": 31.4, "mean_absolute_difference_in_changes_between_members_as_percent_of_their_mean_size": 0.0}, "HSE06, relaxed against r²SCAN": {"on_each_member's_sign": {"agree": 2, "disagree": 0}, "on_each_pair's_order": {"agree": 1, "disagree": 0}, "mean_difference": -0.145, "mean_absolute_difference_as_percent_of_the_mean_size": 9.5, "mean_absolute_difference_in_changes_between_members_as_percent_of_their_mean_size": 18.7}}}, {"quantity": "the mean over cells of the level (+1/−1) between a cell's lowest forms, with the lower of H⁻ and a hydroxyl beside two trapped electrons, from the conduction edge, in eV", "methods_and_checks": ["Plane-wave PAW DFT, in periodic amorphous cells of 52 to 72 metal atoms that a learned potential quenched and r²SCAN relaxed. r²SCAN found the structures, and the hybrids are single points there. DD-PBE0 has 1/ε∞ of exact exchange, and HISS is a double range-separated hybrid. \"HSE06, relaxed\" is no single point, but has each structure converged again in HSE06. The hybrids ran only at each cell's weightiest sites and saddles, of which there are mostly 10 to 25. The film wasn't annealed about the proton. At −1, H may be H⁻ on metal, or a hydroxyl beside two electrons that metals trap, which in In–Ga–Zn oxides is usually the lower. The methods share their cells, so they can agree on a difference that is only the cells' scatter, and the margin is only about one standard error of a difference. A formation energy has the Fermi level at the same method's conduction edge, with the atoms at rest, counts O from ½O₂ and H from ½H₂, and has Kumagai and Oba's correction for a charge's images, as the mean over the cell's converged structures at that charge. The level is the Fermi level at which the lowest forms that were found at the two charges tie, wherever they lie in the cell. It's counted from that edge, so one in the gap is negative. At −1, H was also searched throughout the cell as a hydroxyl beside two electrons that metals trap, mostly by drawing two metals together as the O between them made way, or by making room for a lone pair on any Sn, Sb or Ge. That search was at (¼, ¼, ¼), and passed over any form whose undoing left the glass itself lower. Each such form has its own correction for images. It had no hops, so how fast it arises is unknown. Nothing that this method gives for defects in this film has been checked against measurements. Against six measured amorphous oxides with Sn or Mg, HSE06's gaps were on average 31% too narrow, and HISS's and DD-PBE0's 12 and 15% off (root mean squares). What follows is of the same method in oxides of In, Ga and Zn alone. We found no measured thermodynamic level or formation energy of this defect in an amorphous film, so those and their trends with composition are unchecked. r²SCAN and HSE06 make H a shallow donor in crystalline ZnO, In₂O₃ and β-Ga₂O₃, as H or muonium is observed to be, while DD-PBE0 and HISS put its (+1/−1) level 0.3 eV under β-Ga₂O₃'s conduction edge. In dense amorphous InGaZnO₄ each method makes the lowest H⁺ stabler than the lowest H⁻ up to the conduction edge, in all eight cells, and in HSE06 no neutral atom was stable at any of 58 sites, as measured carriers and muons imply. A hydroxyl beside two trapped electrons, which was searched after that check, is stabler than the cell's lowest H⁺ at the edge in one of them in DD-PBE0 and HISS, and in none in r²SCAN or HSE06. With no bar set, H⁻'s filled level there (at the 50 or so sites where it stood out from the valence band) was on average 27% shallower in HSE06 than a measured state that grows with H but may be OH's, and 3 to 6% deeper in HISS and DD-PBE0. Five of hydrogen's harmonic wavenumbers in crystalline ZnO and In₂O₃ were 5.3% from measured ones in r²SCAN (root mean square, with the stretches' anharmonicity taken out), which just misses our bar of 5%. HSE06's gap of amorphous InGaZnO₄ is 21% under measured ones, and DD-PBE0's and HISS's are 8 to 9% over."], "members": [{"member": "In:Ga:Sn = 4:1:1, in cells of 155 atoms, cooled at 30 K/ps", "note": "6 cells have it, and the standard error is about 0.10. In 4 of those cells it rests on a trap that is shallow in r²SCAN, and half or more of such forms ionised in a larger cell of an In–Ga–Zn oxide.", "r²SCAN": 1.0, "HSE06": 0.83, "DD-PBE0": 0.52, "HISS": 0.51, "HSE06, relaxed": 0.78}, {"member": "In₂O₃, in cells of 150 atoms, cooled at 30 K/ps", "note": "6 cells have it, and the standard error is about 0.11. In 6 of those cells it rests on a trap that is shallow in r²SCAN, and half or more of such forms ionised in a larger cell of an In–Ga–Zn oxide.", "r²SCAN": 1.33, "HSE06": 1.19, "DD-PBE0": 0.93, "HISS": 0.85, "HSE06, relaxed": 1.13}], "agreement": {"margin": 0.16, "all methods": {"on_each_member's_sign": {"agree": 2, "disagree": 0}, "on_each_pair's_order": {"agree": 1, "disagree": 0}}, "HSE06 against r²SCAN": {"on_each_member's_sign": {"agree": 2, "disagree": 0}, "on_each_pair's_order": {"agree": 1, "disagree": 0}, "mean_difference": -0.155, "mean_absolute_difference_as_percent_of_the_mean_size": 13.3, "mean_absolute_difference_in_changes_between_members_as_percent_of_their_mean_size": 9.1}, "DD-PBE0 against r²SCAN": {"on_each_member's_sign": {"agree": 2, "disagree": 0}, "on_each_pair's_order": {"agree": 1, "disagree": 0}, "mean_difference": -0.44, "mean_absolute_difference_as_percent_of_the_mean_size": 37.8, "mean_absolute_difference_in_changes_between_members_as_percent_of_their_mean_size": 24.2}, "HISS against r²SCAN": {"on_each_member's_sign": {"agree": 2, "disagree": 0}, "on_each_pair's_order": {"agree": 1, "disagree": 0}, "mean_difference": -0.485, "mean_absolute_difference_as_percent_of_the_mean_size": 41.6, "mean_absolute_difference_in_changes_between_members_as_percent_of_their_mean_size": 3.0}, "HSE06, relaxed against r²SCAN": {"on_each_member's_sign": {"agree": 2, "disagree": 0}, "on_each_pair's_order": {"agree": 1, "disagree": 0}, "mean_difference": -0.21, "mean_absolute_difference_as_percent_of_the_mean_size": 18.0, "mean_absolute_difference_in_changes_between_members_as_percent_of_their_mean_size": 6.1}}}, {"quantity": "the mean over cells of a cell's lowest formation energy at charge +1, with the Fermi level at the conduction edge, in eV", "methods_and_checks": ["Plane-wave PAW DFT, in periodic amorphous cells of 52 to 72 metal atoms that a learned potential quenched and r²SCAN relaxed. r²SCAN found the structures, and the hybrids are single points there. DD-PBE0 has 1/ε∞ of exact exchange, and HISS is a double range-separated hybrid. \"HSE06, relaxed\" is no single point, but has each structure converged again in HSE06. The hybrids ran only at each cell's weightiest sites and saddles, of which there are mostly 10 to 25. The film wasn't annealed about the proton. At −1, H may be H⁻ on metal, or a hydroxyl beside two electrons that metals trap, which in In–Ga–Zn oxides is usually the lower. The methods share their cells, so they can agree on a difference that is only the cells' scatter, and the margin is only about one standard error of a difference. A formation energy has the Fermi level at the same method's conduction edge, with the atoms at rest, counts O from ½O₂ and H from ½H₂, and has Kumagai and Oba's correction for a charge's images, as the mean over the cell's converged structures at that charge. The level is the Fermi level at which the lowest forms that were found at the two charges tie, wherever they lie in the cell. It's counted from that edge, so one in the gap is negative. Nothing that this method gives for defects in this film has been checked against measurements. Against six measured amorphous oxides with Sn or Mg, HSE06's gaps were on average 31% too narrow, and HISS's and DD-PBE0's 12 and 15% off (root mean squares). What follows is of the same method in oxides of In, Ga and Zn alone. We found no measured thermodynamic level or formation energy of this defect in an amorphous film, so those and their trends with composition are unchecked. r²SCAN and HSE06 make H a shallow donor in crystalline ZnO, In₂O₃ and β-Ga₂O₃, as H or muonium is observed to be, while DD-PBE0 and HISS put its (+1/−1) level 0.3 eV under β-Ga₂O₃'s conduction edge. In dense amorphous InGaZnO₄ each method makes the lowest H⁺ stabler than the lowest H⁻ up to the conduction edge, in all eight cells, and in HSE06 no neutral atom was stable at any of 58 sites, as measured carriers and muons imply. A hydroxyl beside two trapped electrons, which was searched after that check, is stabler than the cell's lowest H⁺ at the edge in one of them in DD-PBE0 and HISS, and in none in r²SCAN or HSE06. With no bar set, H⁻'s filled level there (at the 50 or so sites where it stood out from the valence band) was on average 27% shallower in HSE06 than a measured state that grows with H but may be OH's, and 3 to 6% deeper in HISS and DD-PBE0. Five of hydrogen's harmonic wavenumbers in crystalline ZnO and In₂O₃ were 5.3% from measured ones in r²SCAN (root mean square, with the stretches' anharmonicity taken out), which just misses our bar of 5%. HSE06's gap of amorphous InGaZnO₄ is 21% under measured ones, and DD-PBE0's and HISS's are 8 to 9% over."], "members": [{"member": "In:Ga:Sn = 4:1:1, in cells of 155 atoms, cooled at 30 K/ps", "note": "6 cells have it, and the standard error is about 0.04.", "r²SCAN": -1.67, "HSE06": -1.58, "DD-PBE0": -1.27, "HISS": -1.3, "HSE06, relaxed": -1.53}, {"member": "In₂O₃, in cells of 150 atoms, cooled at 30 K/ps", "note": "6 cells have it, and the standard error is about 0.04.", "r²SCAN": -1.79, "HSE06": -1.73, "DD-PBE0": -1.47, "HISS": -1.43, "HSE06, relaxed": -1.69}], "agreement": {"margin": 0.06, "all methods": {"on_each_member's_sign": {"agree": 2, "disagree": 0}, "on_each_pair's_order": {"agree": 1, "disagree": 0}}, "HSE06 against r²SCAN": {"on_each_member's_sign": {"agree": 2, "disagree": 0}, "on_each_pair's_order": {"agree": 1, "disagree": 0}, "mean_difference": 0.075, "mean_absolute_difference_as_percent_of_the_mean_size": 4.3, "mean_absolute_difference_in_changes_between_members_as_percent_of_their_mean_size": 25.0}, "DD-PBE0 against r²SCAN": {"on_each_member's_sign": {"agree": 2, "disagree": 0}, "on_each_pair's_order": {"agree": 1, "disagree": 0}, "mean_difference": 0.36, "mean_absolute_difference_as_percent_of_the_mean_size": 20.8, "mean_absolute_difference_in_changes_between_members_as_percent_of_their_mean_size": 66.7}, "HISS against r²SCAN": {"on_each_member's_sign": {"agree": 2, "disagree": 0}, "on_each_pair's_order": {"agree": 1, "disagree": 0}, "mean_difference": 0.365, "mean_absolute_difference_as_percent_of_the_mean_size": 21.1, "mean_absolute_difference_in_changes_between_members_as_percent_of_their_mean_size": 8.3}, "HSE06, relaxed against r²SCAN": {"on_each_member's_sign": {"agree": 2, "disagree": 0}, "on_each_pair's_order": {"agree": 1, "disagree": 0}, "mean_difference": 0.12, "mean_absolute_difference_as_percent_of_the_mean_size": 6.9, "mean_absolute_difference_in_changes_between_members_as_percent_of_their_mean_size": 33.3}}}, {"quantity": "the mean over cells of a cell's lowest formation energy at charge −1 as H⁻, with the Fermi level at the conduction edge, in eV", "methods_and_checks": ["Plane-wave PAW DFT, in periodic amorphous cells of 52 to 72 metal atoms that a learned potential quenched and r²SCAN relaxed. r²SCAN found the structures, and the hybrids are single points there. DD-PBE0 has 1/ε∞ of exact exchange, and HISS is a double range-separated hybrid. \"HSE06, relaxed\" is no single point, but has each structure converged again in HSE06. The hybrids ran only at each cell's weightiest sites and saddles, of which there are mostly 10 to 25. The film wasn't annealed about the proton. At −1, H may be H⁻ on metal, or a hydroxyl beside two electrons that metals trap, which in In–Ga–Zn oxides is usually the lower. The methods share their cells, so they can agree on a difference that is only the cells' scatter, and the margin is only about one standard error of a difference. A formation energy has the Fermi level at the same method's conduction edge, with the atoms at rest, counts O from ½O₂ and H from ½H₂, and has Kumagai and Oba's correction for a charge's images, as the mean over the cell's converged structures at that charge. The level is the Fermi level at which the lowest forms that were found at the two charges tie, wherever they lie in the cell. It's counted from that edge, so one in the gap is negative. Nothing that this method gives for defects in this film has been checked against measurements. Against six measured amorphous oxides with Sn or Mg, HSE06's gaps were on average 31% too narrow, and HISS's and DD-PBE0's 12 and 15% off (root mean squares). What follows is of the same method in oxides of In, Ga and Zn alone. We found no measured thermodynamic level or formation energy of this defect in an amorphous film, so those and their trends with composition are unchecked. r²SCAN and HSE06 make H a shallow donor in crystalline ZnO, In₂O₃ and β-Ga₂O₃, as H or muonium is observed to be, while DD-PBE0 and HISS put its (+1/−1) level 0.3 eV under β-Ga₂O₃'s conduction edge. In dense amorphous InGaZnO₄ each method makes the lowest H⁺ stabler than the lowest H⁻ up to the conduction edge, in all eight cells, and in HSE06 no neutral atom was stable at any of 58 sites, as measured carriers and muons imply. A hydroxyl beside two trapped electrons, which was searched after that check, is stabler than the cell's lowest H⁺ at the edge in one of them in DD-PBE0 and HISS, and in none in r²SCAN or HSE06. With no bar set, H⁻'s filled level there (at the 50 or so sites where it stood out from the valence band) was on average 27% shallower in HSE06 than a measured state that grows with H but may be OH's, and 3 to 6% deeper in HISS and DD-PBE0. Five of hydrogen's harmonic wavenumbers in crystalline ZnO and In₂O₃ were 5.3% from measured ones in r²SCAN (root mean square, with the stretches' anharmonicity taken out), which just misses our bar of 5%. HSE06's gap of amorphous InGaZnO₄ is 21% under measured ones, and DD-PBE0's and HISS's are 8 to 9% over."], "members": [{"member": "In:Ga:Sn = 4:1:1, in cells of 155 atoms, cooled at 30 K/ps", "note": "6 cells have it, and the standard error is about 0.08.", "r²SCAN": 1.23, "HSE06": 1.09, "DD-PBE0": 0.76, "HISS": 0.64, "HSE06, relaxed": 1.05}, {"member": "In₂O₃, in cells of 150 atoms, cooled at 30 K/ps", "note": "6 cells have it, and the standard error is about 0.10.", "r²SCAN": 1.42, "HSE06": 1.31, "DD-PBE0": 1.05, "HISS": 0.83, "HSE06, relaxed": 1.26}], "agreement": {"margin": 0.14, "all methods": {"on_each_member's_sign": {"agree": 2, "disagree": 0}, "on_each_pair's_order": {"agree": 1, "disagree": 0}}, "HSE06 against r²SCAN": {"on_each_member's_sign": {"agree": 2, "disagree": 0}, "on_each_pair's_order": {"agree": 1, "disagree": 0}, "mean_difference": -0.125, "mean_absolute_difference_as_percent_of_the_mean_size": 9.4, "mean_absolute_difference_in_changes_between_members_as_percent_of_their_mean_size": 15.8}, "DD-PBE0 against r²SCAN": {"on_each_member's_sign": {"agree": 2, "disagree": 0}, "on_each_pair's_order": {"agree": 1, "disagree": 0}, "mean_difference": -0.42, "mean_absolute_difference_as_percent_of_the_mean_size": 31.7, "mean_absolute_difference_in_changes_between_members_as_percent_of_their_mean_size": 52.6}, "HISS against r²SCAN": {"on_each_member's_sign": {"agree": 2, "disagree": 0}, "on_each_pair's_order": {"agree": 1, "disagree": 0}, "mean_difference": -0.59, "mean_absolute_difference_as_percent_of_the_mean_size": 44.5, "mean_absolute_difference_in_changes_between_members_as_percent_of_their_mean_size": 0.0}, "HSE06, relaxed against r²SCAN": {"on_each_member's_sign": {"agree": 2, "disagree": 0}, "on_each_pair's_order": {"agree": 1, "disagree": 0}, "mean_difference": -0.17, "mean_absolute_difference_as_percent_of_the_mean_size": 12.8, "mean_absolute_difference_in_changes_between_members_as_percent_of_their_mean_size": 10.5}}}, {"quantity": "the mean over cells of the long-range barrier at charge +1, in eV", "methods_and_checks": ["Plane-wave PAW DFT, in periodic amorphous cells of 52 to 72 metal atoms that a learned potential quenched and r²SCAN relaxed. r²SCAN found the structures, and the hybrids are single points there. DD-PBE0 has 1/ε∞ of exact exchange, and HISS is a double range-separated hybrid. \"HSE06, relaxed\" is no single point, but has each structure converged again in HSE06. The hybrids ran only at each cell's weightiest sites and saddles, of which there are mostly 10 to 25. The film wasn't annealed about the proton. At −1, H may be H⁻ on metal, or a hydroxyl beside two electrons that metals trap, which in In–Ga–Zn oxides is usually the lower. The methods share their cells, so they can agree on a difference that is only the cells' scatter, and the margin is only about one standard error of a difference. D is the diffusivity of one defect of charge +1 on a cell's network of hops, and the barrier is that of the lowest way across it. D at the edge is for the Fermi level at the conduction edge, if the proton freely becomes the cell's lowest hydride or, where that was searched, its lowest hydroxyl beside two trapped electrons, which are assumed not to move. It counts H's own three modes in each. A hydride can in fact hop, which may raise it by several decades where the (+1/−1) level is in the gap, while a lower form at −1 would lower it. Nothing that this method gives for defects in this film has been checked against measurements. Against six measured amorphous oxides with Sn or Mg, HSE06's gaps were on average 31% too narrow, and HISS's and DD-PBE0's 12 and 15% off (root mean squares). What follows is of the same method in oxides of In, Ga and Zn alone. For H⁺ in crystalline In₂O₃, HSE06's diffusivity at 450 °C was 6 times the measured one, within our bar of 30 times, but its activation energy was 44% (0.21 eV) too high, which misses our bar of 25%. In amorphous InGaZnO₄, HSE06's diffusivity (a geometric mean of eight cells) was off from four measured ones by a factor of 12 (from the logarithms' root mean square), within the bar of 30, being about 12 times too low at 100 °C and 19 times too high at 400. Its activation energy was 54% (0.44 eV) over the slope through those four, which misses the bar of 25%, and the other methods' were 46 to 68% over. The search was widened after the first comparison, in which HSE06 had a factor of 14 and 61%. The four are from one study, by way of a later paper's figure, of films rich in H whose ratio we took to be 1:1:1, and don't lie on one line: deuterium's slope up to 200 °C is 0.89 eV, and H's from 300 °C is 1.29. In crystalline ZnO, where we set no bar as measured slopes disagree, HSE06's diffusivity at 300 °C was about 85 times two measured ones, which traps may lower. Models of films' anneals and transistors' drift that were built on like calculations have missed their tests against measurements."], "members": [{"member": "In:Ga:Sn = 4:1:1, in cells of 155 atoms, cooled at 30 K/ps", "note": "6 cells have it, and the standard error is about 0.05.", "r²SCAN": 1.38, "HSE06": 1.43, "DD-PBE0": 1.43, "HISS": 1.52, "HSE06, relaxed": 1.42}, {"member": "In₂O₃, in cells of 150 atoms, cooled at 30 K/ps", "note": "6 cells have it, and the standard error is about 0.04.", "r²SCAN": 1.33, "HSE06": 1.36, "DD-PBE0": 1.35, "HISS": 1.4, "HSE06, relaxed": 1.35}], "agreement": {"margin": 0.08, "all methods": {"on_each_member's_sign": {"agree": 2, "disagree": 0}, "on_each_pair's_order": {"agree": 0, "disagree": 0, "too_close_to_tell": 1}}, "HSE06 against r²SCAN": {"on_each_member's_sign": {"agree": 2, "disagree": 0}, "on_each_pair's_order": {"agree": 0, "disagree": 0, "too_close_to_tell": 1}, "mean_difference": 0.04, "mean_absolute_difference_as_percent_of_the_mean_size": 3.0, "mean_absolute_difference_in_changes_between_members_as_percent_of_their_mean_size": null}, "DD-PBE0 against r²SCAN": {"on_each_member's_sign": {"agree": 2, "disagree": 0}, "on_each_pair's_order": {"agree": 0, "disagree": 0, "too_close_to_tell": 1}, "mean_difference": 0.035, "mean_absolute_difference_as_percent_of_the_mean_size": 2.6, "mean_absolute_difference_in_changes_between_members_as_percent_of_their_mean_size": null}, "HISS against r²SCAN": {"on_each_member's_sign": {"agree": 2, "disagree": 0}, "on_each_pair's_order": {"agree": 0, "disagree": 0, "too_close_to_tell": 1}, "mean_difference": 0.105, "mean_absolute_difference_as_percent_of_the_mean_size": 7.7, "mean_absolute_difference_in_changes_between_members_as_percent_of_their_mean_size": null}, "HSE06, relaxed against r²SCAN": {"on_each_member's_sign": {"agree": 2, "disagree": 0}, "on_each_pair's_order": {"agree": 0, "disagree": 0, "too_close_to_tell": 1}, "mean_difference": 0.03, "mean_absolute_difference_as_percent_of_the_mean_size": 2.2, "mean_absolute_difference_in_changes_between_members_as_percent_of_their_mean_size": null}}}, {"quantity": "the mean over cells of the formation energy at charge +1 at the top of the lowest way of hops across a cell, with the Fermi level at the conduction edge, in eV", "methods_and_checks": ["Plane-wave PAW DFT, in periodic amorphous cells of 52 to 72 metal atoms that a learned potential quenched and r²SCAN relaxed. r²SCAN found the structures, and the hybrids are single points there. DD-PBE0 has 1/ε∞ of exact exchange, and HISS is a double range-separated hybrid. \"HSE06, relaxed\" is no single point, but has each structure converged again in HSE06. The hybrids ran only at each cell's weightiest sites and saddles, of which there are mostly 10 to 25. The film wasn't annealed about the proton. At −1, H may be H⁻ on metal, or a hydroxyl beside two electrons that metals trap, which in In–Ga–Zn oxides is usually the lower. The methods share their cells, so they can agree on a difference that is only the cells' scatter, and the margin is only about one standard error of a difference. A formation energy has the Fermi level at the same method's conduction edge, with the atoms at rest, counts O from ½O₂ and H from ½H₂, and has Kumagai and Oba's correction for a charge's images, as the mean over the cell's converged structures at that charge. The level is the Fermi level at which the lowest forms that were found at the two charges tie, wherever they lie in the cell. It's counted from that edge, so one in the gap is negative. Nothing that this method gives for defects in this film has been checked against measurements. Against six measured amorphous oxides with Sn or Mg, HSE06's gaps were on average 31% too narrow, and HISS's and DD-PBE0's 12 and 15% off (root mean squares). What follows is of the same method in oxides of In, Ga and Zn alone. For H⁺ in crystalline In₂O₃, HSE06's diffusivity at 450 °C was 6 times the measured one, within our bar of 30 times, but its activation energy was 44% (0.21 eV) too high, which misses our bar of 25%. In amorphous InGaZnO₄, HSE06's diffusivity (a geometric mean of eight cells) was off from four measured ones by a factor of 12 (from the logarithms' root mean square), within the bar of 30, being about 12 times too low at 100 °C and 19 times too high at 400. Its activation energy was 54% (0.44 eV) over the slope through those four, which misses the bar of 25%, and the other methods' were 46 to 68% over. The search was widened after the first comparison, in which HSE06 had a factor of 14 and 61%. The four are from one study, by way of a later paper's figure, of films rich in H whose ratio we took to be 1:1:1, and don't lie on one line: deuterium's slope up to 200 °C is 0.89 eV, and H's from 300 °C is 1.29. In crystalline ZnO, where we set no bar as measured slopes disagree, HSE06's diffusivity at 300 °C was about 85 times two measured ones, which traps may lower. Models of films' anneals and transistors' drift that were built on like calculations have missed their tests against measurements."], "members": [{"member": "In:Ga:Sn = 4:1:1, in cells of 155 atoms, cooled at 30 K/ps", "note": "6 cells have it, and the standard error is about 0.03.", "r²SCAN": -0.29, "HSE06": -0.15, "DD-PBE0": 0.17, "HISS": 0.21, "HSE06, relaxed": -0.11}, {"member": "In₂O₃, in cells of 150 atoms, cooled at 30 K/ps", "note": "6 cells have it, and the standard error is about 0.03.", "r²SCAN": -0.46, "HSE06": -0.38, "DD-PBE0": -0.12, "HISS": -0.03, "HSE06, relaxed": -0.34}], "agreement": {"margin": 0.05, "all methods": {"on_each_member's_sign": {"agree": 0, "disagree": 1, "too_close_to_tell": 1}, "on_each_pair's_order": {"agree": 1, "disagree": 0}}, "HSE06 against r²SCAN": {"on_each_member's_sign": {"agree": 2, "disagree": 0}, "on_each_pair's_order": {"agree": 1, "disagree": 0}, "mean_difference": 0.11, "mean_absolute_difference_as_percent_of_the_mean_size": 29.3, "mean_absolute_difference_in_changes_between_members_as_percent_of_their_mean_size": 35.3}, "DD-PBE0 against r²SCAN": {"on_each_member's_sign": {"agree": 1, "disagree": 1}, "on_each_pair's_order": {"agree": 1, "disagree": 0}, "mean_difference": 0.4, "mean_absolute_difference_as_percent_of_the_mean_size": 106.7, "mean_absolute_difference_in_changes_between_members_as_percent_of_their_mean_size": 70.6}, "HISS against r²SCAN": {"on_each_member's_sign": {"agree": 0, "disagree": 1, "too_close_to_tell": 1}, "on_each_pair's_order": {"agree": 1, "disagree": 0}, "mean_difference": 0.465, "mean_absolute_difference_as_percent_of_the_mean_size": 124.0, "mean_absolute_difference_in_changes_between_members_as_percent_of_their_mean_size": 41.2}, "HSE06, relaxed against r²SCAN": {"on_each_member's_sign": {"agree": 2, "disagree": 0}, "on_each_pair's_order": {"agree": 1, "disagree": 0}, "mean_difference": 0.15, "mean_absolute_difference_as_percent_of_the_mean_size": 40.0, "mean_absolute_difference_in_changes_between_members_as_percent_of_their_mean_size": 35.3}}}, {"quantity": "the mean over cells of log10 of D, in cm²/s, at 300 °C", "methods_and_checks": ["Plane-wave PAW DFT, in periodic amorphous cells of 52 to 72 metal atoms that a learned potential quenched and r²SCAN relaxed. r²SCAN found the structures, and the hybrids are single points there. DD-PBE0 has 1/ε∞ of exact exchange, and HISS is a double range-separated hybrid. \"HSE06, relaxed\" is no single point, but has each structure converged again in HSE06. The hybrids ran only at each cell's weightiest sites and saddles, of which there are mostly 10 to 25. The film wasn't annealed about the proton. At −1, H may be H⁻ on metal, or a hydroxyl beside two electrons that metals trap, which in In–Ga–Zn oxides is usually the lower. The methods share their cells, so they can agree on a difference that is only the cells' scatter, and the margin is only about one standard error of a difference. D is the diffusivity of one defect of charge +1 on a cell's network of hops, and the barrier is that of the lowest way across it. D at the edge is for the Fermi level at the conduction edge, if the proton freely becomes the cell's lowest hydride or, where that was searched, its lowest hydroxyl beside two trapped electrons, which are assumed not to move. It counts H's own three modes in each. A hydride can in fact hop, which may raise it by several decades where the (+1/−1) level is in the gap, while a lower form at −1 would lower it. Nothing that this method gives for defects in this film has been checked against measurements. Against six measured amorphous oxides with Sn or Mg, HSE06's gaps were on average 31% too narrow, and HISS's and DD-PBE0's 12 and 15% off (root mean squares). What follows is of the same method in oxides of In, Ga and Zn alone. For H⁺ in crystalline In₂O₃, HSE06's diffusivity at 450 °C was 6 times the measured one, within our bar of 30 times, but its activation energy was 44% (0.21 eV) too high, which misses our bar of 25%. In amorphous InGaZnO₄, HSE06's diffusivity (a geometric mean of eight cells) was off from four measured ones by a factor of 12 (from the logarithms' root mean square), within the bar of 30, being about 12 times too low at 100 °C and 19 times too high at 400. Its activation energy was 54% (0.44 eV) over the slope through those four, which misses the bar of 25%, and the other methods' were 46 to 68% over. The search was widened after the first comparison, in which HSE06 had a factor of 14 and 61%. The four are from one study, by way of a later paper's figure, of films rich in H whose ratio we took to be 1:1:1, and don't lie on one line: deuterium's slope up to 200 °C is 0.89 eV, and H's from 300 °C is 1.29. In crystalline ZnO, where we set no bar as measured slopes disagree, HSE06's diffusivity at 300 °C was about 85 times two measured ones, which traps may lower. Models of films' anneals and transistors' drift that were built on like calculations have missed their tests against measurements."], "members": [{"member": "In:Ga:Sn = 4:1:1, in cells of 155 atoms, cooled at 30 K/ps", "note": "6 cells have it, and the standard error is about 0.4.", "r²SCAN": -13.0, "HSE06": -13.2, "DD-PBE0": -13.2, "HISS": -14.0, "HSE06, relaxed": -13.1}, {"member": "In₂O₃, in cells of 150 atoms, cooled at 30 K/ps", "note": "6 cells have it, and the standard error is about 0.4.", "r²SCAN": -12.6, "HSE06": -12.5, "DD-PBE0": -12.5, "HISS": -12.9, "HSE06, relaxed": -12.3}], "agreement": {"margin": 0.64, "all methods": {"on_each_member's_sign": {"agree": 2, "disagree": 0}, "on_each_pair's_order": {"agree": 0, "disagree": 0, "too_close_to_tell": 1}}, "HSE06 against r²SCAN": {"on_each_member's_sign": {"agree": 2, "disagree": 0}, "on_each_pair's_order": {"agree": 0, "disagree": 0, "too_close_to_tell": 1}, "mean_difference": -0.05, "mean_absolute_difference_as_percent_of_the_mean_size": 1.2, "mean_absolute_difference_in_changes_between_members_as_percent_of_their_mean_size": null}, "DD-PBE0 against r²SCAN": {"on_each_member's_sign": {"agree": 2, "disagree": 0}, "on_each_pair's_order": {"agree": 0, "disagree": 0, "too_close_to_tell": 1}, "mean_difference": -0.05, "mean_absolute_difference_as_percent_of_the_mean_size": 1.2, "mean_absolute_difference_in_changes_between_members_as_percent_of_their_mean_size": null}, "HISS against r²SCAN": {"on_each_member's_sign": {"agree": 2, "disagree": 0}, "on_each_pair's_order": {"agree": 0, "disagree": 0, "too_close_to_tell": 1}, "mean_difference": -0.65, "mean_absolute_difference_as_percent_of_the_mean_size": 5.1, "mean_absolute_difference_in_changes_between_members_as_percent_of_their_mean_size": null}, "HSE06, relaxed against r²SCAN": {"on_each_member's_sign": {"agree": 2, "disagree": 0}, "on_each_pair's_order": {"agree": 0, "disagree": 0, "too_close_to_tell": 1}, "mean_difference": 0.1, "mean_absolute_difference_as_percent_of_the_mean_size": 1.6, "mean_absolute_difference_in_changes_between_members_as_percent_of_their_mean_size": null}}}, {"quantity": "the mean over cells of log10 of D at the edge, in cm²/s, at 300 °C", "methods_and_checks": ["Plane-wave PAW DFT, in periodic amorphous cells of 52 to 72 metal atoms that a learned potential quenched and r²SCAN relaxed. r²SCAN found the structures, and the hybrids are single points there. DD-PBE0 has 1/ε∞ of exact exchange, and HISS is a double range-separated hybrid. \"HSE06, relaxed\" is no single point, but has each structure converged again in HSE06. The hybrids ran only at each cell's weightiest sites and saddles, of which there are mostly 10 to 25. The film wasn't annealed about the proton. At −1, H may be H⁻ on metal, or a hydroxyl beside two electrons that metals trap, which in In–Ga–Zn oxides is usually the lower. The methods share their cells, so they can agree on a difference that is only the cells' scatter, and the margin is only about one standard error of a difference. D is the diffusivity of one defect of charge +1 on a cell's network of hops, and the barrier is that of the lowest way across it. D at the edge is for the Fermi level at the conduction edge, if the proton freely becomes the cell's lowest hydride or, where that was searched, its lowest hydroxyl beside two trapped electrons, which are assumed not to move. It counts H's own three modes in each. A hydride can in fact hop, which may raise it by several decades where the (+1/−1) level is in the gap, while a lower form at −1 would lower it. Nothing that this method gives for defects in this film has been checked against measurements. Against six measured amorphous oxides with Sn or Mg, HSE06's gaps were on average 31% too narrow, and HISS's and DD-PBE0's 12 and 15% off (root mean squares). What follows is of the same method in oxides of In, Ga and Zn alone. For H⁺ in crystalline In₂O₃, HSE06's diffusivity at 450 °C was 6 times the measured one, within our bar of 30 times, but its activation energy was 44% (0.21 eV) too high, which misses our bar of 25%. In amorphous InGaZnO₄, HSE06's diffusivity (a geometric mean of eight cells) was off from four measured ones by a factor of 12 (from the logarithms' root mean square), within the bar of 30, being about 12 times too low at 100 °C and 19 times too high at 400. Its activation energy was 54% (0.44 eV) over the slope through those four, which misses the bar of 25%, and the other methods' were 46 to 68% over. The search was widened after the first comparison, in which HSE06 had a factor of 14 and 61%. The four are from one study, by way of a later paper's figure, of films rich in H whose ratio we took to be 1:1:1, and don't lie on one line: deuterium's slope up to 200 °C is 0.89 eV, and H's from 300 °C is 1.29. In crystalline ZnO, where we set no bar as measured slopes disagree, HSE06's diffusivity at 300 °C was about 85 times two measured ones, which traps may lower. Models of films' anneals and transistors' drift that were built on like calculations have missed their tests against measurements."], "members": [{"member": "In:Ga:Sn = 4:1:1, in cells of 155 atoms, cooled at 30 K/ps", "note": "6 cells have it, and the standard error is about 0.4.", "r²SCAN": -13.0, "HSE06": -13.2, "DD-PBE0": -13.2, "HISS": -14.0, "HSE06, relaxed": -13.1}, {"member": "In₂O₃, in cells of 150 atoms, cooled at 30 K/ps", "note": "6 cells have it, and the standard error is about 0.4.", "r²SCAN": -12.6, "HSE06": -12.5, "DD-PBE0": -12.5, "HISS": -12.9, "HSE06, relaxed": -12.3}], "agreement": {"margin": 0.64, "all methods": {"on_each_member's_sign": {"agree": 2, "disagree": 0}, "on_each_pair's_order": {"agree": 0, "disagree": 0, "too_close_to_tell": 1}}, "HSE06 against r²SCAN": {"on_each_member's_sign": {"agree": 2, "disagree": 0}, "on_each_pair's_order": {"agree": 0, "disagree": 0, "too_close_to_tell": 1}, "mean_difference": -0.05, "mean_absolute_difference_as_percent_of_the_mean_size": 1.2, "mean_absolute_difference_in_changes_between_members_as_percent_of_their_mean_size": null}, "DD-PBE0 against r²SCAN": {"on_each_member's_sign": {"agree": 2, "disagree": 0}, "on_each_pair's_order": {"agree": 0, "disagree": 0, "too_close_to_tell": 1}, "mean_difference": -0.05, "mean_absolute_difference_as_percent_of_the_mean_size": 1.2, "mean_absolute_difference_in_changes_between_members_as_percent_of_their_mean_size": null}, "HISS against r²SCAN": {"on_each_member's_sign": {"agree": 2, "disagree": 0}, "on_each_pair's_order": {"agree": 0, "disagree": 0, "too_close_to_tell": 1}, "mean_difference": -0.65, "mean_absolute_difference_as_percent_of_the_mean_size": 5.1, "mean_absolute_difference_in_changes_between_members_as_percent_of_their_mean_size": null}, "HSE06, relaxed against r²SCAN": {"on_each_member's_sign": {"agree": 2, "disagree": 0}, "on_each_pair's_order": {"agree": 0, "disagree": 0, "too_close_to_tell": 1}, "mean_difference": 0.1, "mean_absolute_difference_as_percent_of_the_mean_size": 1.6, "mean_absolute_difference_in_changes_between_members_as_percent_of_their_mean_size": null}}}]}